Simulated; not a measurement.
{"formula": "Ag3CrF7", "space_group": "Cmmm", "property": "relaxed structure and formation energy", "method": {"name": "r²SCAN+U (U = 1 eV on Cr)", "program": "dft", "known_error": "On oxides and halides with a U in our tests, it missed measured formation enthalpies by 0.03 eV per atom and volumes by 1% on average. Its competing phases and elements may have used any of our builds. Put on one zero, their energies agreed within 0.13 meV per atom in nine of ten, but about one magnetic run in fifty ended in another state."}, "notes": ["A learned potential took the relaxation's first steps, and DFT finished it. No distortion of lower symmetry was looked for, except any that an order of spins or orbitals brings, so the crystal may be unstable against one.", "The hull is built from a list of measured and predicted phases of these elements, in the same method. Most of those were relaxed by a learned potential and then loosely by DFT, which in a few left the potential's cell as it was.", "The energies of the metals with a U, and of O₂, F₂ and Cl₂, each have a shift that is fitted to measured formation enthalpies.", "In our tests on fluorides of Cr and Co, the method favoured the metal's higher valence by about 0.2 eV per metal atom, which bears on the energy above the hull.", "The states at the Fermi level are averaged over about 0.1 eV.", "A label such as Ag1 counts that element's sites, in the structure's order.", "The formation energy is relative to fcc Ag, Cr's fitted energy and F₂'s fitted energy.", "r²SCAN+U can choose the wrong magnetic order, or give one to a crystal that really has none."], "caution": "Some of these results are doubtful; see the notes after them.", "values": {"formation_energy_eV_per_atom": -1.925, "energy_above_hull_meV_per_atom": 0, "band_gap_eV": 0.0, "states_at_fermi_level_per_eV_per_atom": 0.41, "unenhanced_sommerfeld_coefficient_mJ_per_K2_per_mol_of_atoms": 0.96, "density_g_per_cm3": 5.5, "volume_Å3_per_atom": 13.96, "magnetic_order": "ferrimagnetic", "kind_of_order_is_decided_in_this_method": true, "net_moment_μB_per_formula_unit": 2.0, "dimensions_of_bonding": 3, "is_polar": false, "nearest_neighbours_Å": {"Cr–F": 1.9, "Ag–F": 2.18}, "neighbours": {"Ag1": "8 F (4 at 2.47 and 4 at 2.70 Å) [AgF₈ cube]", "Ag2": "6 F (2 at 2.18 and 4 at 2.41 Å) [AgF₆ octahedron, uneven bonds, angles 74 to 106°]", "Cr": "6 F (4 at 1.90 and 2 at 1.93 Å) [CrF₆ octahedron]", "F1": "2 Cr at 1.93 Å (180° apart)", "F2": "4 Ag (2 at 2.18 and 2 at 2.47 Å, the nearest two 117° apart)", "F3": "1 Cr at 1.90 Å and 3 Ag (2 at 2.41 and 1 at 2.70 Å)"}, "shortest_distances_of_other_pairs_Å": {"Ag–Ag": 3.71, "Ag–Cr": 3.71, "Cr–Cr": 3.86}, "lowest_mixture_of_other_formulas": [{"formula": "Ag2CrF5", "space_group": "C2/c", "share_of_atoms": 0.727, "formation_energy_eV_per_atom": -2.145, "structure_is_from": "Alexandria"}, {"formula": "AgF2", "space_group": "Pbca", "share_of_atoms": 0.273, "formation_energy_eV_per_atom": -1.342, "structure_is_from": "the Materials Project"}], "energy_above_that_mixture_meV_per_atom": 0}, "structure": {"cell": {"a": 7.428, "b": 10.723, "c": 3.857}, "sites": [["Ag", "2a", 0, 0, 0], ["Ag", "4f", 0.25, 0.25, 0.5], ["Cr", "2b", 0.5, 0, 0], ["F", "2c", 0.5, 0, 0.5], ["F", "4j", 0, 0.1434, 0.5], ["F", "8p", 0.1831, 0.3769, 0]], "relaxed_in": "r²SCAN+U (U = 1 eV on Cr)", "before_relaxation": {"source": "a guess, made by putting other elements into another crystal's structure, and relaxing or resizing it with learned potentials", "space_group": "Cmmm", "cell": {"a": 7.533, "b": 10.644, "c": 3.833}, "sites": [["Ag", "2a", 0, 0, 0], ["Ag", "4f", 0.25, 0.25, 0.5], ["Cr", "2b", 0.5, 0, 0], ["F", "2c", 0.5, 0, 0.5], ["F", "4j", 0, 0.1441, 0.5], ["F", "8p", 0.1814, 0.3773, 0]]}}, "notes_on_the_results": {"notes": ["Through its 8 F, Ag1 shares edges with 10 Ag and 2 Cr. Through its 6 F, Ag2 shares edges with 6 Ag, and corners with 2 Ag (Ag–F–Ag 117°) and 4 Cr. Through its 6 F, Cr shares edges with 2 Ag, and corners with 8 Ag and 2 Cr (Cr–F–Cr 180°).", "Another structure of this formula, one from Alexandria in space group Cm, lies 29 meV per atom above the crystal.", "The relaxed crystal is itself among the listed phases, one built by analogy with a form of Ag₂NiCrF₇.", "Occupations of the d shells' natural orbitals, out of 1 for each spin, with U = 1 eV on Cr: Cr, majority 0.97, 0.96 × 2, 0.26, 0.22 and minority 0.21, 0.18, 0.10, 0.09 × 2.", "The electrons with a U may settle in several states, and this is the lowest that a search found in this cell.", "Its Fermi level lies about 0.4 eV below a gap of about 1.6 eV, with 1 hole between them for every 11 atoms.", "The crystal comes out as a metal with its U, which suits insulators: a U favours moments, and an order of charges or orbitals that would open a gap can be missed."]}, "run_times": {"relaxation_and_ground_state": ["The learned potential PET-OMat, first guess at the structure, which DFT may not use (11 atoms): 10 s on 4 vCPUs (AMD EPYC).", "r²SCAN+U single point, 10 runs (11 atoms): from 7 s (32 k-points, spin-polarised, light settings) to 28 s (180 k-points, spin-polarised, light settings) on 4 vCPUs (AMD EPYC), summing to 2.9 min.", "r²SCAN+U single point, 9 runs (spin-polarised): from 9 s (11 atoms, 180 k-points, light settings) to 24 s (22 atoms, 90 k-points, light settings) on 16 vCPUs (AMD EPYC), summing to 2.4 min.", "r²SCAN+U search for the lowest filling of the orbitals, 2 runs (11 atoms, 16 k-points, spin-polarised, light settings): 10 to 41 s each on 4 vCPUs (AMD EPYC).", "r²SCAN+U relaxation, 4 runs (spin-polarised): from 20 s (11 atoms, 250 k-points, 7 steps) to 89 s (22 atoms, 300 k-points, 7 steps) on 16 vCPUs (AMD EPYC), summing to 2.5 min.", "r²SCAN+U single point with band energies, 2 runs (11 atoms, 600 k-points, spin-polarised): 15 s (bands at 4 k-points) and 28 s (bands at 246 k-points) on 16 vCPUs (AMD EPYC).", "Together these used 1.8 vCPU-hours."]}}